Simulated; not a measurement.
{"formula": "Sr2InGaS5", "space_group": "Cmc2_1", "property": "lattice thermal conductivity", "of": {"temperature_K": 600}, "method": {"name": "the phonons' Boltzmann equation with three-phonon, four-phonon and isotope scattering, and wave-like tunnelling between branches, on forces from r²SCAN", "program": "The DFT code, phono3py 4.13 and FourPhonon 1.3, with our own scripts for the force constants", "known_error": "In our tests near 300 K, some in PBEsol, crystals that were too anharmonic for this method or had imaginary modes came out at 0.3 to 4 times the measured value."}, "notes": ["The crystal is taken as perfectly ordered, and any mixing of its elements on one kind of site, as in a solid solution, would usually lower the conductivity, and greatly if their masses differ widely.", "An element's sites are numbered in the order in which the structure lists them.", "Wavevectors q are in the reciprocal axes of the conventional cell. After ≡ comes the shortest equivalent one.", "The remaining notes are on the crystal's structure and ground state.", "The gap in r²SCAN is typically 20 to 30% too narrow, by our tests."], "caution": "Some of these results are doubtful; see the notes after them.", "structure": {"cell": {"a": 3.868, "b": 18.013, "c": 12.096}, "sites": [["Sr", "4a", 0, 0.1134, 0], ["Sr", "4a", 0, 0.1227, 0.3698], ["In", "4a", 0, 0.2186, 0.6521], ["Ga", "4a", 0, 0.4399, 0.2379], ["S", "4a", 0, 0.0471, 0.6324], ["S", "4a", 0, 0.2854, 0.0081], ["S", "4a", 0, 0.3171, 0.2971], ["S", "4a", 0, 0.3557, 0.6814], ["S", "4a", 0, 0.4979, 0.4005]], "relaxed_in": "r²SCAN", "starting_structure": "a calculated one from the Alexandria database"}, "values": {"conductivity_W_per_m_K": null}, "ground_state": {"method": "r²SCAN", "program": "dft", "energy_above_hull_meV_per_atom": 20, "magnetic_order": "none"}, "notes_on_the_results": {"notes": ["The conductivity isn't settled, since at 600 K the calculated widths of its phonons are on average 9.1% of their frequencies, and we trust this perturbation theory only up to 8%. Without four-phonon scattering, whose calculated rates are unsure once they are so high, the mean width would be 5.4%. The fitted force constants give no imaginary phonon.", "The solution itself came to 0.75 W/(m K), as a mean over directions. That and the figures below may be far off, and count as no values. In our tests, crystals that were too anharmonic mostly came out at 0.4 to 0.9 times their measured conductivities, but CuI at 4 times. The force constants were fitted to the forces in 78 randomly displaced supercells, with Born charges found by perturbation theory with r²SCAN.", "By direction, the solution came to 1.10 W/(m K) along a, 0.50 along b and 0.64 along c.", "The heat capacity is 1.73 MJ/(m³ K). In displacements as large as classical thermal motion's, the cubic forces are 28% of the harmonic ones. The strongest bonds set that figure, which says little of a loosely held atom. Over all the modes, most of which carry little heat, the phonons' widths are on average 9.1% of their frequencies, and would be 5.4% without four-phonon scattering. Four-phonon collisions make 28% of the scattering of those that carry the heat.", "Half of the heat is carried by phonons below 41 cm⁻¹, and nine tenths below 167, in a spectrum that reaches 400 and whose widest gap runs from 341 to 369. Half is carried by free paths of over 5.7 nm, in modes that hold 0.79% of the heat capacity. Half is carried by phonons that are faster than 2.2 km/s, and half by those that live longer than 2.3 ps. These medians follow whichever modes still carry the heat, so more scattering can raise them. Those figures are of the mean over directions. In the worst one, half of the heat is carried by modes that hold 0.10% of the heat capacity, and the carriers' velocities have a median component that way of 2.0 km/s, and their lifetimes a median of 5.2 ps. In the best, those are 2.1%, 1.6 km/s and 1.1 ps.", "By frequency, in steps of 25 cm⁻¹ from zero, the shares of the heat are 30, 28, 7, 10, 9, 5, 2, 2, 3 and 2%, with 4% above 250. By branch, counted from the lowest at each wavevector, the first 6 carry 18, 24, 14, 3, 2 and 1%, and the other 48 together 37%.", "These are the 8 modes with the largest shares of the heat on this mesh of 390 wavevectors, each with its number of equivalent wavevectors, its frequency, speed and lifetime, and their joint share: branch 3 at q = (0, 0, 1/5), ×2, 23 cm⁻¹, 4.0 km/s, 13 ps, 3.6%; branch 2 at q = (0, 1/3, 0), ×2, 17 cm⁻¹, 2.7 km/s, 23 ps, 3.4%; branch 2 at q = (1/13, 1/3, 1/5), ×8, 29 cm⁻¹, 2.5 km/s, 8.4 ps, 3.2%; branch 2 at q = (1/13, 0, 1/5), ×4, 23 cm⁻¹, 2.6 km/s, 12 ps, 2.9%; branch 1 at q = (0, 0, 1/5), ×2, 14 cm⁻¹, 2.5 km/s, 21 ps, 2.2%; branch 2 at q = (0, 1/3, 1/5), ×4, 23 cm⁻¹, 2.7 km/s, 9.2 ps, 2.2%; branch 3 at q = (0, 1/3, 1/5), ×4, 35 cm⁻¹, 3.9 km/s, 4.1 ps, 2.1%; branch 1 at q = (1/13, 0, 1/5), ×4, 22 cm⁻¹, 2.5 km/s, 9.8 ps, 2.1%. The modes nearest Γ also stand for the longer waves that the mesh misses, so their shares, and those of the lowest frequencies, depend on the mesh. The four-phonon rates are sampled at random, so the lifetime and share of a mode that is scattered mostly that way can be far off.", "It would be 36% higher without four-phonon scattering, the same with one isotope of each element, and the same by relaxation times, which treat every collision as resisting the flow. Tunnelling between modes gives 38% of it, or 0.28 W/(m K), which is left out of the shares of the heat above. Our own correction for the longest sound waves, which phono3py's mesh samples poorly, gives 9% of the conductivity. In grains of 100 nm, whose walls scatter every phonon, it is 0.69 W/(m K), or 92% as much. That includes 0.28 W/(m K) of tunnelling, which was calculated again with the walls' scattering added to the modes' widths. Of the heat in those grains, tunnelling aside, half is carried below 47 cm⁻¹ and nine tenths below 188, and the lowest three branches carry 51%. With tunnelling, the conductivity within such a grain is 1.05 W/(m K) along a, 0.45 along b and 0.57 along c. Tunnelling isn't calculated again for the mean values without four-phonon scattering and with one isotope of each element, but is held at 0.28 W/(m K).", "By the fitted force constants, the lowest optical mode at Γ is 48 cm⁻¹, with 39% of its kinetic energy on In, 26% on S, 20% on Sr (12% on Sr2) and 15% on Ga; and the lowest mode of the waves that double the cell, at q = (1, 0, 1/2) ≡ (0, 1, 1/2), is 32 cm⁻¹, with 42% of its kinetic energy on Sr (21% on Sr2 and 20% on Sr1), 26% on S, 20% on In and 12% on Ga. Under 40 cm⁻¹ the fit can be off by tens of cm⁻¹, and can hide a weak instability. A mode can be low because its atoms are heavy, so these shares needn't show which atom is held most loosely.", "At 600 K its phonons are strongly damped. Heat then also shifts their frequencies, which is left out, and can change the value by a third or more.", "A separate calculation of its harmonic spectrum, by frozen waves, found no imaginary mode at its own wavevectors."]}, "run_times": {"this_property": ["Drawing of randomly displaced supercells: 1 s on 4 vCPUs (AMD EPYC).", "r²SCAN single point, 82 runs: from 8 s (54 atoms, 2×2×2 k-mesh) to 38 s (90 atoms, 12 k-points) on 16 vCPUs (AMD EPYC), summing to 22 min.", "r²SCAN DFPT permittivity and Born charges with their ground state (18 atoms, 40 k-points, further k-points of its own for the field's response): 53 s on 16 vCPUs (AMD EPYC).", "phono3py and FourPhonon, phonon Boltzmann transport with three-phonon scattering and randomly sampled four-phonon processes, after a fit of force constants to given forces (18 atoms, 390 three-phonon q-points): 5.1 min on 16 vCPUs (Intel Xeon).", "Together these used 7.6 vCPU-hours."]}}